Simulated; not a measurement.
{"formula": "Cs2BeI5", "space_group": "Cm", "property": "Bader charges", "method": {"name": "r²SCAN+rVV10, with Bader's analysis of the density", "program": "our DFT code", "known_error": "In our tests on over 100 crystals, our DFT code's and VASP's mean charges of an element differed by 0.01 e in the median, and by about 0.3 e at most, in perchlorates, where our DFT code's match a calculation with all the electrons."}, "notes": ["Sites are numbered by element in the order of the structure's list, and are given only where an element's atoms differ by 0.05 e or more.", "A Bader charge is not an oxidation state: in a salt it's usually smaller, and in an alloy it also counts how the atoms share the space.", "Our own script averages the atoms' charges, and gives any maximum of the density on a bond between two like atoms of a non-metal or metalloid to those atoms.", "Electrons between the atoms, as in an electride, count as an atom's unless the density has a maximum there.", "The values leave out spin–orbit coupling."], "caution": "The crystal's structure or ground state is in some doubt; see the notes after the results.", "values": {"mean_charges_e": {"Cs": 0.82, "Be": 1.62, "I": -0.65}, "charges_of_unlike_sites_e": {"I1": -0.81, "I2": -0.43, "I3": -0.39, "I4": -0.82}, "mean_basin_volumes_Å3": {"Cs": 40.1, "Be": 2.7, "I": 51.2}}, "structure": {"cell": {"a": 9.614, "b": 11.934, "c": 6.659, "beta": 106.1}, "sites": [["Cs", "4b", 0, 0.2296, 0], ["Be", "2a", 0.3918, 0, 0.2988], ["I", "2a", 0.2664, 0, 0.9317], ["I", "2a", 0.6679, 0, 0.349], ["I", "2a", 0.6934, 0, 0.8582], ["I", "4b", 0.3393, 0.1734, 0.4419]], "relaxed_in": "r²SCAN+rVV10", "starting_structure": "a calculated one from the Alexandria database"}, "ground_state": {"method": "r²SCAN+rVV10", "program": "our DFT code", "energy_above_hull_meV_per_atom": 77, "magnetic_order": "none"}, "notes_on_the_results": {"notes": ["The basins leave out 8% of the cell, where the density is under 0.001 electrons per bohr³.", "The remaining notes are on the crystal's structure and ground state.", "In our runs, under 1% of the halogen-rich crystals that began from a measured structure were metals without moments. So the real crystal may distort, split its valences or take moments, and have a gap, though HSE06 seldom opened one in such a metal's own structure."]}, "run_times": {"this_property": ["Our DFT code, r²SCAN+rVV10 single point with Bader charges (8 atoms, 270 k-points): 13 s on 16 vCPUs (AMD EPYC)."]}}